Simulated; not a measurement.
{"formula": "PbBr2", "space_group": "Pnma", "property": "refractive index and optical absorption", "method": {"name": "r²SCAN with spin–orbit coupling, by independent particles, with the shift that would give HSE06's gap without the coupling, and without excitons, local fields or phonons", "program": "dft", "known_error": "In our tests it missed 15 measured gaps of compounds of Tl, Pb or Bi by 0.4 eV on average, mostly too low, and eight refractive indices were 4% too high."}, "notes": ["Each transition is smeared by 0.1 eV, which limits how well an onset is placed.", "In our tests on five halides of Tl or Pb, HSE06's gap with the coupling was 0.4 to 1.0 eV narrower than the measured one.", "The remaining notes are on the crystal's structure and ground state.", "Without spin–orbit coupling, the gap in r²SCAN+rVV10 of a halide of Tl or Pb is typically about 10% too narrow.", "With spin–orbit coupling a gap in r²SCAN+rVV10 is usually too narrow, so it needn't be nearer the real one than the gap without."], "values": {"refractive_index_at_long_wavelengths": 2.42, "electronic_permittivity": 5.85, "refractive_index_at_589_nm": 2.59, "refractive_index_at_589_nm_by_polarisation": {"along a": 2.57, "along b": 2.63, "along c": 2.57}, "birefringence_at_long_wavelengths": 0.056, "birefringence_at_589_nm": 0.067, "abbe_number": 10, "onset_of_direct_absorption_at_1_per_μm_eV": 3.48, "onset_above_band_gap_eV": 0.09, "onset_of_direct_absorption_at_10_per_μm_eV": 3.57, "direct_absorption_at_589_nm_per_μm": 0, "efficiency_of_an_ideal_solar_cell_0.5_μm_thick_by_direct_absorption_percent": 1.3}, "measured": ["The measured band gap is 4.1 eV, below 8 K, by two-photon excitation spectroscopy, on a single crystal, taken here to be of the form with space group Pnma (Iwanaga and Hayashi, arXiv:cond-mat/0208320, 2002).", "The measured optical gap is about 3.97 eV, the peak of an exciton, below 8 K, from polarised reflection spectra, on a single crystal, taken here to be of the form with space group Pnma (Iwanaga et al., Physical Review B, 2000).", "A measured gap includes the effects of vibrations and of spin–orbit coupling, which usually narrow it, and an optical one is lower again by the exciton's binding. Where the gap is indirect, a value that isn't said to be direct or indirect may be the lowest direct gap.", "A measured optical gap includes the effect of vibrations, which usually narrow it, by as much as 1 eV in the widest gaps. The exciton's binding lowers it too, and only some calculations include that. It can lie above a calculated one where the gap is indirect or forbidden, or where it is read from a Tauc plot, which depends on the kind of transition that is assumed.", "Measured: refractive index 2.53 (white light)."], "structure": {"cell": {"a": 8.004, "b": 4.725, "c": 9.58}, "sites": [["Pb", "4c", 0.2344, 0.25, 0.0895], ["Br", "4c", 0.0172, 0.25, 0.8384], ["Br", "4c", 0.1419, 0.25, 0.4206]], "relaxed_in": "r²SCAN+rVV10", "starting_structure": "a measured one from the Crystallography Open Database"}, "ground_state": {"method": "r²SCAN+rVV10", "program": "dft", "energy_above_hull_meV_per_atom": 0, "magnetic_order": "none"}, "notes_on_the_results": {"notes": ["Every transition is moved up by 0.48 eV, which without the coupling would make the least direct gap 4.18 eV, as in HSE06. The coupling narrows r²SCAN's least direct gap by 0.70 eV, to 3.00 eV, which the shift makes 3.48 eV. It narrows r²SCAN's band gap by 0.67 eV, and the same change turns the 4.06 eV in HSE06 into 3.38 eV.", "Up to 10 eV, the mean ε₂, smoothed, has peaks of 9.5 at 4.4 eV and 8.6 at 6.3 eV.", "Without the coupling, by the same functional and shift, absorption would reach 1 per μm at 4.18 eV, which is 0.12 eV above its band gap of 4.06 eV; the index at 589 nm would be 2.47; the Abbe number would be 14.9; a film's efficiency would be 0.0%."]}, "run_times": {"this_property": ["r²SCAN single point, 2 runs (12 atoms): 5 s (45 k-points) and 7 s (108 k-points) on 4 vCPUs (AMD EPYC).", "r²SCAN single point with band energies, 3 runs (12 atoms, 45 k-points): from 5 s (bands at 56 k-points) to 9 s (bands at 77 k-points) on 16 vCPUs, summing to 21 s.", "r²SCAN single point with band energies (12 atoms, 45 k-points, bands at 30 k-points): 9 s on 4 vCPUs (AMD EPYC).", "HSE06 single point with band energies (12 atoms, 16 k-points, bands at 11 k-points): 24 s on 16 vCPUs (AMD EPYC).", "r²SCAN+SOC single point with band energies (12 atoms, 45 k-points, with a search for the band edges over many further k-points): 8 s on 16 vCPUs (AMD EPYC).", "r²SCAN+SOC single point with independent-particle optics (12 atoms, 72 k-points, 1,944-point k-mesh for the optics, 128 empty bands): 27 min on 32 vCPUs (AMD EPYC).", "r²SCAN single point with independent-particle optics (12 atoms, 72 k-points, 1,944-point k-mesh for the optics, 64 empty bands): 3.9 min on 16 vCPUs (AMD EPYC).", "r²SCAN single point with independent-particle optics (12 atoms, 54 k-points, 64 empty bands): 4.7 min on 4 vCPUs (AMD EPYC).", "Together these used 16 vCPU-hours."]}}